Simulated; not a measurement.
{"formula": "Cd2SiAs4", "space_group": "Pnma", "property": "point defect", "of": {"defect": "interstitial H"}, "method": {"name": "HSE06 supercell at one k-point, with the atoms held where r²SCAN left them after a search in PBEsol, and corrected for its size", "program": "VASP 6.6.1, with our DFT code for the band gap and the permittivities, our DFT code for the step to the valence-band top, and pydefect 0.10.1 for the correction", "known_error": "Hydrogen's levels were 0.09 eV from measured ones on average in eight semiconductors. Any check of this hybrid's levels against measurement, here or in the notes, used r²SCAN's step from the supercell's highest filled level to the valence-band top. None was repeated with the hybrid's own step, which is used here. That step is calculated in our DFT code, and is taken to be the same in VASP."}, "notes": ["Charges from +1 to −1 were calculated, in a supercell of 56 atoms whose images lie 10.4 Å apart. There, at one mean-value k-point, away from Γ, VASP relaxed twelve defect structures with PBEsol, and then, with r²SCAN, the best at each charge that the defect held. A relaxation stops, often at its first step in the second functional, once it is predicted to gain under 4 meV more in the first or 8 meV in the second, and that gain is counted. One that runs out of steps may have up to 50 meV left. The size correction (after Kumagai and Oba) uses a static permittivity of 15.3 to 17.7 by axis.", "Only its likeliest places were calculated, so a lower one may have been missed. Only the nearest neighbours are listed, so longer bonds may be left out."], "structure": {"cell": {"a": 7.279, "b": 7.362, "c": 12.652}, "sites": [["Cd", "8d", 0.0986, 0.0158, 0.13], ["Si", "4c", 0.4187, 0.25, 0.9195], ["As", "4c", 0.1049, 0.25, 0.9625], ["As", "4c", 0.1099, 0.25, 0.4264], ["As", "8d", 0.0389, -0.005, 0.673]], "relaxed_in": "r²SCAN", "starting_structure": "a guess, made by putting other elements into another crystal's structure, and relaxing or resizing it with learned potentials"}, "values": {"host_band_gap_eV": 0.77, "stable_charges": [1, -1], "transition_levels": [{"charges": "+1/-1", "above_valence_band_eV": 0.25, "below_conduction_band_eV": 0.52}]}, "ground_state": {"method": "r²SCAN", "program": "our DFT code", "energy_above_hull_meV_per_atom": 6, "magnetic_order": "none"}, "notes_on_the_results": {"notes": ["VASP then ran HSE06 on three of the defect's structures and on the perfect cell, with the atoms held. Those are the states that were stable in r²SCAN or might become so, and the hybrid hasn't tested any other charge. The valence-band top is the perfect cell's highest level, moved by HSE06's own step from its k-point to the true top, and the gap of 0.8 eV is HSE06's by our DFT code. The step from the perfect cell's highest filled level to the valence-band top is 0.49 eV, by two HSE06 runs in our DFT code on r²SCAN's structures: the perfect supercell at its one k-point, and the crystal's own cell on a k-mesh. Having only one k-point shifts that level, usually downwards through the exact exchange, and counting the step from it cancels that error.", "As the Fermi level rises through the gap, the defect's charge goes from +1 to −1. (+1/−1) lies 0.25 eV above the valence-band top and 0.52 eV below the conduction-band bottom. It takes more than one electron at once (negative U), and there the charge 0 lies 0.23 eV higher by a hydrogen-like estimate.", "Counting from the valence-band top, the study from r²SCAN's energies, in the same gap, has (+1/−1) at 0.16 eV.", "At a charge of +1, it has 1 As at 1.54 Å. At a charge of −1, it has 1 Si at 1.54 Å.", "The remaining notes are on the crystal's structure and ground state.", "At its size, the gap in r²SCAN is typically 20 to 40% too narrow, by our tests, and can be under half the real one."]}, "run_times": {"this_property": ["Our DFT code, r²SCAN single point (28 atoms, 18 k-points): 19 s on 4 vCPUs (Intel Xeon).", "Our DFT code, HSE06 single point with band energies (28 atoms, 24 k-points, bands at 4 k-points): 5.4 min on 32 vCPUs (Intel Xeon).", "Our DFT code, r²SCAN single point with band energies (28 atoms, 32 k-points, bands at 4 k-points): 17 s on 16 vCPUs (Intel Xeon).", "Our DFT code, r²SCAN DFPT Γ-point phonons, permittivity and Born charges with their ground state (28 atoms, 36 k-points, 144-point k-mesh for the density and further k-points of its own for the field's response): 10 min on 16 vCPUs (Intel Xeon).", "pydefect, finite-size charge corrections, 14 runs: 2 to 3 s each on 4 vCPUs (AMD EPYC), summing to 37 s.", "Our DFT code, HSE06 single point of the perfect supercell for the step to the valence-band top (56 atoms, 1 k-point): 31 s on 16 vCPUs (Intel Xeon).", "Our DFT code, HSE06 single point with band edges for the step to the valence-band top (28 atoms, 32 k-points): 1.7 min on 16 vCPUs (Intel Xeon).", "Its runs, timed or not, include those on the perfect crystal, and the semilocal search for the defect's structures."]}}